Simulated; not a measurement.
{"property": "how strain changes a hop's barrier", "host": "fluorite-type CaF2", "formula": "CaF2", "defect": "Ti on a site of Ca paired with a vacancy of Ca", "symbol": "Ti_Ca–v_Ca", "method": "Plane-wave PAW DFT, in a supercell of 120 sites with one k-point away from Γ, Gaussian smearing of 0.01 eV and no symmetry, at 0 K and without vibrations, dispersion or spin–orbit coupling. The starts are the lowest form and the highest saddle of the lowest path for long-range travel that a search with elastic bands had found in r²SCAN, without strain and with an older build. That path keeps the vacancy within 5.5 Å of the guest. r²SCAN relaxed the atoms to 0.005 eV/Å without strain, and to 0.01 at each strain of the series. The saddle, to twice those forces, came from a minimum-mode search that tested its curvature and order once but not its ends, and was mostly followed by relaxations across that mode and our own Newton steps along it. HSE06 and PBEsol each moved the atoms again, without strain. Each method has its own lattice and elastic constants, and its cutoff's middle is 570 eV in r²SCAN, 510 eV in HSE06 and 510 eV in PBEsol. Each relaxed cell was searched for lower electronic states. A strained one starts from the unstrained structure and magnetic order, so another form may come lower under strain. Dipoles come from the stress less the perfect supercell's, averaged over the defect's own symmetry.", "known_error": "This kind missed its check against measurements. The main methods missed five measured migration volumes, all small, by 93% of their mean size on average. Only one was in a host with a gap, germanium, where r²SCAN has the right sign but over twice the size. No saddle's anisotropy was checked. A migration volume can depend on the supercell's size, mostly in oxides and Ge. In r²SCAN a larger supercell changed 13 of 77 migration volumes by over 10% and 0.5 Å³, with a median of 19% among those. Ten of them were among the 32 in oxides, and two among the five in Ge.", "definitions": "Strain and stress are positive in tension. The conventional cell's a lies along x and its b in the plane of x and y, and tensors are listed as xx, yy, zz, yz, xz and xy. The elastic dipole is minus the formation energy's slope in the strain, with the atoms' chemical potentials fixed. The relaxation volume is that energy's slope in the pressure, where 1 Å³ is 6.24 meV/GPa. It's the crystal's change of volume at a fixed number of sites. An atom's listed neighbours are only its nearest, and may leave out bonds that are over about a tenth longer. So these volumes and the series leave out the new site that a vacancy's atom may take elsewhere, which its formation volume and enthalpy would include. The barrier is the saddle's energy over the lowest form's, which needn't lie beside it, and leaves out the defect's formation. The migration dipole is the saddle's less the mean over the lowest form's orientations, and a positive migration volume means that pressure raises the barrier. Under biaxial strain the crystal is a film on the named plane with a free face, and under uniaxial stress a bar along the named direction with free sides, both by linear elasticity. Slopes are for the printed orientation under each equivalent plane or direction. The series takes at each sign the one that lowers the energy most, as if the defect could turn, and does so for the form and the saddle separately, so it gives the easiest copy of this hop, which needn't be enough for long-range travel. The barrier's slopes hold only while a strain splits the lowest form's orientations by less than kT.", "notes": ["Another saddle on the path lay within 0.15 eV of this one, and could become the highest under strain.", "Another form lay within 0.15 eV of the lowest, and could fall below it under strain.", "This charge needn't be the stable one at a given Fermi level."], "host_crystal": {"space_group": "Fm-3m", "a_b_c_Å": {"r²SCAN": [5.438, 5.438, 5.438], "HSE06": [5.468, 5.468, 5.468], "PBEsol": [5.42, 5.42, 5.42]}, "volume_per_atom_Å3": {"r²SCAN": 13.4, "HSE06": 13.62, "PBEsol": 13.27}, "bulk_modulus_GPa": {"r²SCAN": 89, "HSE06": 83, "PBEsol": 86}, "elastic_constants_in_r²SCAN_GPa": {"C11": 172, "C12": 48, "C44": 35}, "band_gap_eV": {"r²SCAN": 8.03, "HSE06": 9.34, "PBEsol": 7.24}, "gap_under_pressure_meV_per_GPa": {"r²SCAN": 67.1, "HSE06": 76.0, "PBEsol": 67.5}}, "lowest_form": {"charge": 0, "net_spin_μB": 0, "structure_in_r²SCAN": {"point_group_within_0.1_Å": "1", "in_words": "One Ti has 7 F at 1.84 to 2.07 Å, and lies 0.26 Å from a site of Ca, which in the perfect crystal has 8 neighbours at a mean 2.35 Å. A site of Ca, which in the perfect crystal has 8 neighbours at a mean 2.35 Å, is empty, with 6 F at 2.50 to 2.62 Å and 2 F at 2.79 to 2.85 Å from its middle. The host's other largest moves are F by 0.77 Å, F by 0.69 Å, F by 0.61 Å and F by 0.55 Å.", "nearest_atoms_Å": ["Ti -1.31 -1.45 -0.09", "F -0.69 -0.20 1.13", "F -2.70 -0.26 -0.68", "F -0.41 -0.31 -1.37", "F -2.60 -2.20 1.16", "F -0.16 -2.63 -1.11", "F -2.56 -2.58 -1.26", "F -0.18 -2.55 1.25", "F 2.69 -0.05 1.54", "F 2.74 -0.02 -1.42", "F -0.18 2.91 1.59", "F -0.17 2.93 -1.40", "F 2.81 2.96 1.56", "F 2.81 2.96 -1.43", "F -3.12 0.43 1.81"]}, "Bader_charges_and_volumes_in_r²SCAN": "Ti +2.55 e and 6.7 Å³; the perfect host's Ca +1.69 e and 11.3 Å³; the perfect host's F -0.85 e and 14.4 Å³", "elastic_dipole_eV": {"r²SCAN": [3.4, 4.2, 2.6, 1.7, -2.0, -1.1], "HSE06": [4.2, 4.9, 3.7, 1.6, -1.7, -0.9], "PBEsol": [3.9, 4.7, 3.4, 1.6, -1.7, -1.0]}, "relaxation_volume_Å3": {"r²SCAN": 6.1, "HSE06": 8.2, "PBEsol": 7.4}}, "saddle": {"charge": 0, "net_spin_μB": 0, "structure_in_r²SCAN": {"point_group_within_0.1_Å": "1", "in_words": "One Ti has 7 F at 1.89 to 1.98 Å, and lies 0.34 Å from a site of Ca, which in the perfect crystal has 8 neighbours at a mean 2.35 Å. One F has 1 Ti at 1.89 Å and 1 Ca at 2.29 Å, and lies 0.85 Å from a site of F, which in the perfect crystal has 4 neighbours at a mean 2.35 Å. One Ca lies between the sites, with 1 F at 2.07 Å and 4 F at 2.27 to 2.36 Å. A site of Ca, which in the perfect crystal has 8 neighbours at a mean 2.35 Å, is empty, with 6 F at 2.32 to 2.65 Å and 2 F at 2.83 Å from its middle. A site of Ca, which in the perfect crystal has 8 neighbours at a mean 2.35 Å, is empty, with 1 F at 2.29 Å, 5 F at 2.47 to 2.56 Å and 2 F at 2.80 to 2.89 Å from its middle. The host's other largest moves are F by 0.65 Å, F by 0.62 Å, F by 0.61 Å and F by 0.53 Å.", "nearest_atoms_Å": ["Ti -1.69 -1.35 -1.29", "F -1.09 -0.06 -0.06", "Ca 0.82 0.94 0.73", "F -0.74 -2.51 -0.06", "F -0.74 -0.13 -2.48", "F -0.48 -2.45 -2.37", "F -3.08 -0.12 -1.92", "F -3.07 -1.98 -0.05", "F -2.88 -2.48 -2.41", "F 2.69 0.13 0.34", "F -0.46 2.79 0.46", "F -0.34 0.48 2.65", "F 2.25 2.79 0.47", "F 2.38 0.42 3.00", "F 2.35 0.12 -2.49", "F -0.48 3.02 -2.48", "F -0.48 -2.54 3.10", "F 2.44 3.06 -2.50", "F 2.46 -2.59 3.14", "F 2.40 -2.63 0.17"]}, "Bader_charges_and_volumes_in_r²SCAN": "Ti +2.55 e and 6.6 Å³; F -0.72 e and 14.8 Å³; Ca +1.69 e and 13.1 Å³", "elastic_dipole_eV": {"r²SCAN": [12.3, 5.6, 4.6, 5.6, -2.3, -2.9], "HSE06": [12.5, 6.9, 6.3, 5.7, -2.5, -2.7], "PBEsol": [12.4, 6.5, 5.7, 5.3, -2.3, -2.7]}, "relaxation_volume_Å3": {"r²SCAN": 13.4, "HSE06": 16.4, "PBEsol": 15.2}}, "hop": {"largest_moves_between_its_ends": "Ca by (0.0, 2.7, -2.7) Å", "barrier_eV": {"r²SCAN": 1.74, "HSE06": 1.65, "PBEsol": 1.61}, "migration_dipole_eV": {"r²SCAN": [8.9, 2.2, 1.2, 5.6, -2.3, -2.9], "HSE06": [8.3, 2.6, 2.0, 5.7, -2.5, -2.7], "PBEsol": [8.4, 2.6, 1.7, 5.3, -2.3, -2.7]}, "migration_volume_Å3": {"r²SCAN": 7.3, "HSE06": 8.2, "PBEsol": 7.9}, "slopes_of_the_barrier": {"meV_per_%_of_biaxial_strain": {"(0 0 1)": {"r²SCAN": -104, "HSE06": -98, "PBEsol": -100}, "(0 1 0)": {"r²SCAN": -89, "HSE06": -89, "PBEsol": -87}, "(1 0 0)": {"r²SCAN": 16, "HSE06": -3, "PBEsol": 4}}, "meV_per_%_of_strain_under_uniaxial_stress": {"[1 1 0]": {"r²SCAN": 15, "HSE06": 14, "PBEsol": 14}, "[1 -1 0]": {"r²SCAN": -70, "HSE06": -65, "PBEsol": -66}, "[1 0 -1]": {"r²SCAN": -58, "HSE06": -60, "PBEsol": -57}, "[0 1 1]": {"r²SCAN": -78, "HSE06": -85, "PBEsol": -77}, "[1 0 1]": {"r²SCAN": 11, "HSE06": 14, "PBEsol": 12}, "[0 1 -1]": {"r²SCAN": 87, "HSE06": 83, "PBEsol": 80}}}, "classical_rates_with_an_assumed_prefactor_of_1e13_per_s": {"at_400_°C": {"log10_of_hops_per_s": {"r²SCAN": 0.0, "HSE06": 0.7, "PBEsol": 0.9}, "factor_at_1_GPa_of_pressure": {"r²SCAN": 0.46, "HSE06": 0.41, "PBEsol": 0.43}, "range_of_the_methods_in_decades": 1.0}}}, "agreement_of_the_methods": "Each of the defect's volumes and slopes has 3 methods. Of the 12 that aren't close to zero, they differ on the sign of 1 (the biaxial slope for the barrier on (1 0 0)), and their range is a median 9% of the largest size.", "series_in_r²SCAN": {"hydrostatic_pressure": {"volume_change_%": [-1.5, 0.0, 1.5], "pressure_GPa": [1.39, 0.0, -1.29], "lowest_form": {"change_in_formation_energy_meV": [42, 0, -59], "mean_distance_from_Ti_to_its_6_nearest_F_Å": [1.939, 1.94, 1.941], "mean_distance_from_an_empty_site_of_Ca_to_its_neighbours_Å": [2.595, 2.63, 2.666]}, "saddle": {"change_in_formation_energy_meV": [102, 0, -122], "mean_distance_from_Ti_to_its_7_nearest_F_Å": [1.945, 1.947, 1.95], "mean_distance_from_an_empty_site_of_Ca_to_its_neighbours_less_any_that_has_left_its_site_Å": [2.542, 2.568, 2.595]}, "barrier_eV": [1.801, 1.741, 1.678]}, "biaxial_strain_on_(0 0 1)_unless_another_is_named": {"strain_%": [-2.0, -1.0, 0.0, 1.0, 2.0], "stress_GPa": [-4.1, -1.99, 0.0, 1.87, 3.64], "volume_change_per_unit_strain": 1.44, "lowest_form": {"plane": ["(0 1 0)", "(0 1 0)", null, "(0 0 1)", "(0 0 1)"], "change_in_formation_energy_meV": [-13, 14, 0, -79, -196], "mean_distance_from_Ti_to_its_6_nearest_F_Å": [1.937, 1.939, 1.94, 1.942, 1.943], "mean_distance_from_an_empty_site_of_Ca_to_its_neighbours_Å": [2.571, 2.599, 2.63, 2.669, 2.707]}, "saddle": {"plane": ["(1 0 0)", "(1 0 0)", null, "(0 0 1)", "(0 0 1)"], "change_in_formation_energy_meV": [-49, 4, 0, -170, -374], "mean_distance_from_Ti_to_its_7_nearest_F_Å": [1.944, 1.946, 1.947, 1.95, 1.953], "mean_distance_from_an_empty_site_of_Ca_to_its_neighbours_less_any_that_has_left_its_site_Å": [2.515, 2.541, 2.568, 2.593, 2.617]}, "barrier_eV": [1.705, 1.73, 1.741, 1.65, 1.563]}, "uniaxial_stress_along_[1 1 0]_unless_another_is_named": {"strain_%": [-1.0, 0.0, 1.0], "stress_GPa": [-1.04, 0.0, 1.02], "volume_change_per_unit_strain": 0.38, "lowest_form": {"direction": ["[1 0 1]", null, "[1 0 -1]"], "change_in_formation_energy_meV": [-26, 0, -43], "mean_distance_from_Ti_to_its_6_nearest_F_Å": [1.941, 1.94, 1.941], "mean_distance_from_an_empty_site_of_Ca_to_its_neighbours_Å": [2.622, 2.63, 2.639]}, "saddle": {"direction": ["[0 1 -1]", null, "[0 1 1]"], "change_in_formation_energy_meV": [-81, 0, -97], "mean_distance_from_Ti_to_its_7_nearest_F_Å": [1.947, 1.947, 1.948], "mean_distance_from_an_empty_site_of_Ca_to_its_neighbours_less_any_that_has_left_its_site_Å": [2.559, 2.568, 2.574]}, "barrier_eV": [1.685, 1.741, 1.686]}}, "run_times": ["r²SCAN relaxation and search for lower states of the perfect supercell, in the DFT code (120 atoms): 142 s on 8 vCPUs (AMD EPYC).", "r²SCAN relaxation and search for lower states, in the DFT code (119 atoms): 164 s on 8 vCPUs (AMD EPYC 9755).", "r²SCAN relaxations and searches for lower states under strain of the perfect supercell, in the DFT code, 8 runs (120 atoms): 169 to 493 s each on 8 vCPUs (AMD EPYC, Intel Xeon).", "r²SCAN relaxations and searches for lower states under strain, in the DFT code (119 atoms): 1,216 s on 8 vCPUs (AMD EPYC 9755).", "r²SCAN saddle search and search for lower states, in the DFT code (119 atoms): 523 s on 8 vCPUs (AMD EPYC 9755).", "r²SCAN saddle searches and searches for lower states under strain, in the DFT code (119 atoms): 1,801 s on 8 vCPUs (AMD EPYC 9755).", "HSE06 relaxation and search for lower states of the perfect supercell, in the DFT code (120 atoms): 22 s on one H200.", "HSE06 relaxation and search for lower states, in the DFT code (119 atoms): 22 s on one H100.", "HSE06 saddle search and search for lower states, in the DFT code (119 atoms): 26 s on one H100.", "PBEsol relaxation and search for lower states of the perfect supercell, in the DFT code (120 atoms): 75 s on 8 vCPUs (AMD EPYC).", "PBEsol relaxation and search for lower states, in the DFT code (119 atoms): 108 s on 8 vCPUs (AMD EPYC 9755).", "PBEsol saddle search and search for lower states, in the DFT code (119 atoms): 78 s on 8 vCPUs (Intel Xeon)."]}